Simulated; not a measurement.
{"material": "amorphous SiO₂/largely crystalline HfO₂ with an oxide layer of 50% Be and 50% Tm", "family": "dipole layers between amorphous silica and largely crystalline hafnia", "design": {"dopant": "Be", "codopant": "Tm", "share": 50}, "added_cations_1e14_per_cm2": {"Be": 3.63, "Tm": 3.63}, "method": "Learned potentials made this structure. NEP89 quenched the two films, and PET-MAD relaxed them, and then, with every mass set to 25 u, melted the middle of the stack at 5000 K, held it at 3200 K for 4.5 ps, cooled it to 1400 K in 9 ps and then to 100 K, and relaxed it. r²SCAN in our DFT code at 500 eV (PAW, Γ point, dipole correction) then relaxed it for up to 12 steps, towards 0.12 eV/Å. Atoms tagged 0 stayed where the potentials put them, and those tagged 2 moved as one body. The undoped stacks' and crystalline oxides' values were calculated beforehand in our DFT code, with the same PAW files. A threshold shift is the vacuum step of a blank, which is the same stack with a layer of HfO₂, less this stack's. The learned potential is poor for open 4f shells, so it melted Lu in place of Tm, and only the DFT relaxation tells the two apart. There Tm is trivalent, with its 4f electrons held in the core, so their levels are left out of the gap.", "check_against_measurements": "This method missed its check: for six elements, differences between mean shifts were 0.32 V off, where 0.25 was allowed and predicting no change gives 0.44. That supports a large change's direction, and not its size. The other quantities are unchecked. No measured shift was compared for Be. No measured shift was compared for Tm.", "limits": "There is no silicon channel, gate metal or fixed charge, and the layer was put at the interface by hand. The potentials have no explicit long-range electrostatics. PET-MAD's energies favour large dipoles more than r²SCAN's do, so it probably exaggerates differences between layers. The slab's free faces can set its gap. The melt's height is fixed by an assumed volume for each oxide, which the added thickness mostly repeats.", "note": "This is one small glass. Its step scatters from glass to glass by 0.6 to 1.2 V, depending on the layer, so only the mean of many is a prediction. A state's shares are as our DFT code divides it among the atoms, and another division would give other shares.", "caution": "Some of these results are doubtful; see the notes after them.", "zero_of_the_shifts": "The blank only adds HfO₂ to HfO₂, which should shift nothing, yet its vacuum step lies 0.26 ± 0.05 V from that of the stack with no layer, for an unknown cause. So the zero of these shifts is unsure by about that much, and those from the blank were mostly more negative than the measured ones. This layer's mean shift is negative from the blank and positive from the stack with no layer, so the calculation doesn't show which way it moves a threshold.", "threshold_shift_of_all_cells_V": {"mean": -0.06, "standard_error": 0.083, "cells": 127, "mean_from_the_stack_with_no_layer": 0.203}, "r2SCAN": {"vacuum_step_hafnia_less_silica_eV": -1.699, "slab_gap_eV": 4.564, "highest_filled_state_shares": {"O": 0.95, "Si": 0.0, "Hf": 0.04, "Be": 0.0, "Tm": 0.0}, "lowest_empty_state_shares": {"O": 0.41, "Si": 0.0, "Hf": 0.59, "Be": 0.0, "Tm": 0.0}, "threshold_shift_V": 0.198, "largest_force_left_eV_per_angstrom": 0.057, "dopants": {"Be": {"effective_coordination_number": 3.18, "oxygen_bond_angstrom": 1.581, "share_of_its_oxygens_on_Si": 0.31, "share_of_its_oxygens_on_Hf": 0.69}, "Tm": {"effective_coordination_number": 5.21, "oxygen_bond_angstrom": 2.214, "share_of_its_oxygens_on_Si": 0.38, "share_of_its_oxygens_on_Hf": 0.76}}, "Si_O_Si_bridges": 43, "oxygens_on_one_Si": 10, "O_O_bonds": 0}, "structure_from_the_learned_potentials": {"cell_angstrom": [10.5, 10.5, 28.0], "elements": "O Si O O O O Si O O O Si O O O Si O O Si O Si O Si O O O Si O Si Si O Si Si O O O O Si O O O O O Si O O O O O Si Si Si Si O O O O O O O O Si O O Si Si Si O O Si O Si O O Hf O Hf Hf Hf Hf O Hf O Hf Hf O O Hf O Hf O Hf O Hf O O Hf O O O Hf O Hf O O O O O O O O O O Hf O O O O O O O O O O O Hf Hf Hf O Hf O O Hf O O O O Hf O Hf O Hf O O O Be Be O Tm Be O O Tm Tm O Tm O O O Be O O O", "tags": "010100001001101001000101011101000010001111011110110101011011111010010011112211221221121212112222111112212221122121222111122212211112121112222121111111111111111111", "positions_angstrom": [[2.121, 7.28, 5.031], [6.303, 8.729, 9.762], [10.264, 1.556, 7.766], [4.03, 0.102, 12.334], [2.691, 8.242, 7.521], [8.355, 8.876, 6.586], [4.831, 10.38, 5.915], [0.05, 10.174, 5.806], [6.117, 3.405, 12.834], [6.27, 8.581, 8.154], [0.687, 0.964, 6.543], [9.055, 9.898, 12.681], [1.355, 2.492, 9.77], [10.127, 7.461, 5.402], [9.669, 8.575, 13.405], [0.096, 8.623, 7.818], [5.405, 4.219, 6.181], [5.144, 6.101, 9.904], [1.073, 3.748, 7.371], [0.381, 2.865, 8.526], [3.674, 9.359, 5.337], [9.142, 3.774, 10.711], [3.021, 3.514, 5.508], [9.281, 7.313, 12.468], [0.8, 4.905, 5.047], [5.668, 5.003, 12.668], [4.578, 5.519, 13.791], [4.09, 10.251, 13.908], [0.868, 6.426, 5.615], [5.219, 5.012, 11.11], [1.425, 3.586, 5.796], [3.498, 0.993, 8.138], [4.831, 1.484, 5.441], [4.603, 10.494, 7.507], [7.47, 9.584, 10.558], [6.742, 6.724, 6.424], [9.913, 8.779, 6.356], [4.023, 2.496, 7.74], [3.33, 0.806, 9.727], [1.974, 4.83, 10.452], [7.037, 0.928, 12.723], [6.916, 6.004, 12.962], [6.857, 8.356, 6.668], [3.699, 6.776, 9.992], [2.117, 6.811, 12.142], [9.602, 3.672, 9.168], [6.29, 7.194, 10.263], [1.055, 6.288, 7.234], [2.249, 6.412, 10.625], [8.513, 5.891, 12.603], [1.317, 7.613, 8.124], [7.53, 9.839, 12.168], [0.813, 2.128, 5.393], [7.76, 1.181, 15.406], [2.126, 0.716, 7.285], [2.89, 0.644, 14.56], [2.391, 2.981, 12.385], [6.137, 9.443, 5.672], [7.958, 2.684, 10.995], [1.259, 7.287, 9.685], [4.451, 0.397, 10.809], [10.45, 3.545, 11.646], [4.094, 3.333, 15.36], [5.452, 5.758, 6.794], [6.632, 2.263, 11.786], [3.242, 7.932, 6.003], [4.287, 6.706, 6.188], [4.984, 9.497, 10.242], [4.372, 2.923, 6.197], [5.309, 5.519, 8.401], [1.517, 3.422, 11.128], [6.668, 8.832, 13.029], [1.688, 3.748, 16.971], [9.447, 2.981, 18.903], [2.486, 3.293, 20.948], [4.237, 4.707, 21.433], [4.801, 5.002, 15.859], [0.881, 0.392, 17.936], [4.236, 9.954, 21.447], [5.991, 5.819, 21.153], [7.856, 5.456, 17.325], [9.485, 3.289, 20.952], [0.736, 4.704, 21.433], [2.727, 8.272, 18.846], [5.512, 1.644, 10.809], [2.486, 0.567, 21.151], [9.73, 7.976, 18.814], [4.235, 8.58, 22.919], [9.504, 2.072, 15.737], [7.732, 3.332, 22.906], [6.104, 8.273, 18.83], [4.383, 7.236, 18.71], [9.487, 2.038, 22.535], [2.486, 8.541, 20.963], [4.233, 3.335, 22.904], [0.737, 9.953, 21.447], [8.926, 8.283, 14.872], [9.103, 3.745, 16.921], [0.73, 9.51, 19.383], [1.19, 5.693, 16.778], [5.492, 0.006, 14.663], [7.738, 4.705, 21.437], [0.736, 6.139, 22.964], [7.684, 2.006, 19.147], [4.237, 0.896, 22.964], [5.984, 3.295, 20.949], [5.984, 8.542, 20.964], [9.489, 1.265, 17.619], [2.779, 1.328, 18.128], [0.737, 0.895, 22.965], [0.739, 3.333, 22.904], [7.714, 9.613, 19.332], [2.487, 7.286, 22.543], [2.303, 9.426, 17.217], [7.742, 6.139, 22.967], [9.486, 0.562, 21.156], [5.988, 0.567, 21.153], [0.621, 4.451, 19.269], [6.344, 9.112, 17.037], [0.674, 1.904, 19.274], [7.764, 7.08, 18.623], [9.488, 5.817, 21.149], [9.485, 8.538, 20.962], [4.236, 6.14, 22.963], [6.002, 3.133, 18.857], [7.735, 9.952, 21.449], [5.987, 2.043, 22.534], [9.137, 5.042, 13.792], [2.271, 3.199, 18.818], [7.806, 4.515, 19.215], [4.148, 4.014, 19.208], [2.487, 2.043, 22.533], [4.261, 9.808, 19.255], [2.485, 5.819, 21.148], [3.183, 6.064, 16.304], [0.625, 0.7, 15.843], [1.703, 9.559, 15.247], [7.737, 0.894, 22.969], [9.488, 7.285, 22.543], [0.737, 8.58, 22.919], [5.988, 7.288, 22.544], [6.575, 6.342, 15.965], [7.732, 8.579, 22.92], [9.645, 6.469, 16.951], [10.459, 4.416, 14.093], [9.945, 7.867, 16.084], [0.708, 8.961, 13.609], [6.706, 8.275, 15.074], [4.147, 0.629, 18.374], [1.044, 7.578, 15.674], [3.515, 8.76, 14.365], [7.404, 0.433, 17.684], [2.532, 6.723, 14.086], [1.224, 5.098, 14.704], [2.282, 2.762, 14.497], [0.07, 2.891, 14.351], [5.443, 1.392, 18.039], [9.853, 9.073, 17.225], [6.709, 0.854, 14.35], [1.121, 7.051, 18.508], [6.193, 4.174, 17.158], [8.55, 5.214, 11.121]]}, "structure_after_r2SCAN": {"cell_angstrom": [10.5, 10.5, 28.0], "elements": "O Si O O O O Si O O O Si O O O Si O O Si O Si O Si O O O Si O Si Si O Si Si O O O O Si O O O O O Si O O O O O Si Si Si Si O O O O O O O O Si O O Si Si Si O O Si O Si O O Hf O Hf Hf Hf Hf O Hf O Hf Hf O O Hf O Hf O Hf O Hf O O Hf O O O Hf O Hf O O O O O O O O O O Hf O O O O O O O O O O O Hf Hf Hf O Hf O O Hf O O O O Hf O Hf O Hf O O O Be Be O Tm Be O O Tm Tm O Tm O O O Be O O O", "tags": "010100001001101001000101011101000010001111011110110101011011111010010011112211221221121212112222111112212221122121222111122212211112121112222121111111111111111111", "positions_angstrom": [[2.121, 7.28, 5.031], [6.336, 8.709, 9.749], [10.264, 1.556, 7.766], [4.056, 0.028, 12.31], [2.691, 8.242, 7.521], [8.355, 8.876, 6.586], [4.831, 10.38, 5.915], [0.05, 10.174, 5.806], [6.273, 3.349, 12.798], [6.27, 8.581, 8.154], [0.687, 0.964, 6.543], [9.081, 9.765, 12.661], [1.334, 2.435, 9.76], [10.127, 7.461, 5.402], [9.686, 8.394, 13.3], [0.096, 8.623, 7.818], [5.405, 4.219, 6.181], [5.187, 6.086, 9.911], [1.073, 3.748, 7.371], [0.381, 2.865, 8.526], [3.674, 9.359, 5.337], [9.171, 3.691, 10.722], [3.021, 3.514, 5.508], [9.325, 7.176, 12.296], [0.8, 4.905, 5.047], [5.764, 4.916, 12.648], [4.654, 5.372, 13.767], [4.103, 10.012, 13.842], [0.868, 6.426, 5.615], [5.311, 4.974, 11.099], [1.425, 3.586, 5.796], [3.498, 0.993, 8.138], [4.831, 1.484, 5.441], [4.603, 10.494, 7.507], [7.534, 9.563, 10.488], [6.742, 6.724, 6.424], [9.913, 8.779, 6.356], [4.023, 2.496, 7.74], [3.353, 0.801, 9.729], [2.075, 4.748, 10.37], [7.047, 0.792, 12.694], [6.973, 5.976, 13.01], [6.857, 8.356, 6.668], [3.745, 6.759, 10.048], [2.053, 6.663, 12.105], [9.617, 3.662, 9.18], [6.334, 7.177, 10.258], [1.055, 6.288, 7.234], [2.274, 6.343, 10.583], [8.555, 5.777, 12.551], [1.317, 7.613, 8.124], [7.576, 9.742, 12.103], [0.813, 2.128, 5.393], [7.774, 0.792, 15.319], [2.126, 0.716, 7.285], [2.894, 0.348, 14.535], [2.426, 2.853, 12.321], [6.137, 9.443, 5.672], [8.092, 2.501, 11.02], [1.282, 7.238, 9.67], [4.48, 0.373, 10.797], [10.52, 3.609, 11.659], [4.164, 3.043, 15.102], [5.452, 5.758, 6.794], [6.719, 2.157, 11.778], [3.242, 7.932, 6.003], [4.287, 6.706, 6.188], [5.026, 9.481, 10.231], [4.372, 2.923, 6.197], [5.309, 5.519, 8.401], [1.58, 3.374, 11.086], [6.705, 8.702, 12.906], [1.684, 3.271, 16.777], [9.389, 2.424, 18.765], [2.43, 2.655, 20.8], [4.18, 4.069, 21.286], [4.802, 4.65, 15.818], [0.808, -0.16, 17.83], [4.18, 9.316, 21.3], [5.934, 5.181, 21.006], [7.85, 4.928, 17.196], [9.429, 2.651, 20.804], [0.68, 4.066, 21.286], [2.72, 7.697, 18.676], [5.556, 1.613, 10.807], [2.43, -0.071, 21.004], [9.723, 7.412, 18.64], [4.179, 7.942, 22.771], [9.538, 1.626, 15.599], [7.676, 2.694, 22.759], [6.103, 7.718, 18.651], [4.382, 6.673, 18.52], [9.431, 1.4, 22.388], [2.429, 7.903, 20.816], [4.176, 2.697, 22.757], [0.681, 9.314, 21.3], [8.92, 7.964, 14.722], [9.114, 3.271, 16.794], [0.692, 8.916, 19.246], [1.131, 5.227, 16.54], [5.485, -0.262, 14.62], [7.682, 4.067, 21.289], [0.68, 5.501, 22.817], [7.62, 1.446, 18.978], [4.181, 0.258, 22.816], [5.927, 2.656, 20.802], [5.928, 7.904, 20.816], [9.449, 0.753, 17.479], [2.728, 0.791, 18.001], [0.681, 0.257, 22.818], [0.683, 2.695, 22.757], [7.63, 9.068, 19.179], [2.43, 6.648, 22.395], [2.271, 8.9, 17.094], [7.686, 5.5, 22.82], [9.43, -0.076, 21.008], [5.932, -0.071, 21.006], [0.561, 3.864, 19.141], [6.356, 8.542, 16.844], [0.628, 1.35, 19.142], [7.756, 6.519, 18.506], [9.431, 5.179, 21.002], [9.428, 7.9, 20.815], [4.18, 5.502, 22.815], [5.95, 2.57, 18.712], [7.679, 9.314, 21.302], [5.93, 1.405, 22.387], [9.203, 4.877, 13.682], [2.214, 2.657, 18.66], [7.771, 3.942, 19.083], [4.09, 3.444, 19.077], [2.431, 1.405, 22.385], [4.202, 9.241, 19.1], [2.429, 5.181, 21.001], [3.12, 5.658, 16.206], [0.637, 0.284, 15.748], [1.754, 9.203, 15.129], [7.68, 0.255, 22.821], [9.432, 6.647, 22.395], [0.68, 7.942, 22.771], [5.932, 6.65, 22.397], [6.608, 5.841, 15.843], [7.676, 7.941, 22.773], [9.613, 6.022, 16.759], [10.467, 4.036, 13.755], [9.942, 7.45, 15.909], [0.714, 8.778, 13.512], [6.693, 7.775, 14.828], [4.084, 0.07, 18.222], [1.016, 7.162, 15.467], [3.554, 8.478, 14.2], [7.373, -0.1, 17.491], [2.583, 6.363, 13.997], [1.262, 4.662, 14.48], [2.255, 2.48, 14.441], [-0.017, 2.521, 14.173], [5.381, 0.838, 17.892], [9.828, 8.592, 17.104], [6.697, 0.553, 14.288], [1.102, 6.484, 18.328], [6.139, 3.711, 17.072], [8.44, 5.071, 11.092]]}, "notes_on_the_results": {"known_limit": "Where our DFT code holds a lanthanide's 4f shell in the core, it uses pslibrary's PAW files with an added f projector. That projector was set by agreement with VASP, so a repeat in VASP isn't wholly independent. "}, "run_times": ["melt and quench of 2 cells with the learned potential PET-MAD, 64 runs (162 atoms): 2,083 to 5,245 s each on 4 vCPUs (AMD EPYC, Intel Xeon).", "r²SCAN relaxation in our DFT code, 128 runs (162 atoms): 116 to 1,040 s each on 16 vCPUs (AMD EPYC, Intel Xeon).", "HSE06 single point in our DFT code, 4 runs (162 atoms): 441 to 1,067 s each on 16 vCPUs (AMD EPYC, Intel Xeon)."]}